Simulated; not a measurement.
{"what": "The passage of one Pd atom through monolayer 1H-WSe₂ with no defect.", "series": ["Metals through monolayer 1H-WSe₂ with no defect (the metal changes)", "Pd through monolayer 1H-WSe₂ with no defect, under biaxial tension (the strain changes)", "Pd through openings in monolayer 1H-WSe₂ (the opening changes)", "Pd through sheets with no defect (the sheet changes)"], "method": "Plane-wave PAW DFT in our DFT code, with a smooth cutoff about 450 eV, Gaussian smearing of 0.01 eV, a dipole correction and a search for lower electronic states at each minimum and top. Structures, and every value that names no other method, are from r²SCAN+rVV10 on Γ alone, at its own lattice constant. The values of HSE06+rVV10, rev-vdW-DF2, RPBE are single points at those structures, and not their own minima or saddles. HSE06's rVV10 has our DFT code's own fitted damping. RPBE has no dispersion. Each value under energies includes the change that r²SCAN+rVV10 gave on a Γ-centred 3×3 k-mesh. The periodic cell is neutral, with one guest, and the sheet free-standing, with no substrate, metal film or field. Energies are static, with no zero-point or thermal terms, and with collinear spin and no spin–orbit coupling.", "search": "The learned potential PET-MAD-S 1.6 proposed the structures: it dropped the atom on up to ten spots of each face (or of one, where they're alike) and put it at 16 random places in the sheet, all within 2.5 Å of the cell's middle, and relaxed 5 ways through, of which 1 had its minima relaxed in DFT. The minima and tops given here were then relaxed in r²SCAN+rVV10, with every atom free and the cell fixed, the tops by a climbing elastic band. The atom was also dropped on any of the usual sites that those lacked in r²SCAN+rVV10 itself. The path is the lowest over all those hops, which may be joined through copies by symmetry. Hops that looked far lower than the highest weren't climbed. No path was tried on which the atom stays behind in place of one of the sheet's, so a lower route may exist.", "lab_check": "The barriers are unchecked, as we found no measured one for a metal's passage through a known opening. Against related measurements, mostly on supported sheets or bulk crystals, r²SCAN+rVV10 missed two of our marks. Taking a top under the free atom's energy plus 0.3 eV as passable, it gave 4 of 5 reported outcomes (3 of them inferred with DFT's help), but not the only one that was blocked, Au at bilayer silica. For K on graphene it gave a binding 46% (0.46 eV) stronger, and a height just over 7% lower, than those on graphite, against marks of 25% and 7%. It met our marks on 6 bond lengths in graphene's holes (1.2% off on average; 4 are EXAFS fits of N-doped carbon powders) and on adatoms' sites and magnetism (5 of 6 right, but not Co's site).", "known_errors": "The search can miss a lower path or minimum. A second one, with other random starts and twice the effort, moved 5 of 58 random cases' barriers by over 0.1 eV: one down by 0.4 eV (53%), and four up by 8 to 14%. Another learned potential led DFT to a barrier over 0.1 eV lower in 2 of 27 (by 4 to 5%), and to such a deeper minimum in 1 of 28 (by 7% of its binding). Cells about twice as large moved 10 barriers by 0.05 eV on average (1.5% of their mean, but 45% of the smallest), and their binding energies by up to 7%, though the cases that depend most on the k-mesh weren't among them. In 4 cases VASP, on the same structures, differed by up to 0.02 eV in the barrier (at most 8%) and up to 0.13 eV in the binding energy (29% of that one).", "definitions": "A minimum counts if the guest has pulled none of the sheet's atoms from its place, or else only where no other was found. A landing is the lowest such one that an atom dropped from that side relaxed into, which can lie within the sheet, or at which the proposed paths stopped at over 2.2 Å from the middle on that side, if the way from there has the same top. A barrier is the path's top over that landing, so it leaves out the energy to get away again afterwards. The binding energy is the free atom's and the empty sheet's, less that of the deepest minimum that counts, which needn't lie on the path. A height is over the sheet's middle plane, as that lies about the atom. The solid metal is fcc Pd.", "empty_sheet": {"cell": "W27Se54", "unstrained_lattice_constant_A": 3.299, "faces_are_alike": true, "widest_straight_channel_radius_to_the_nuclei_A": 1.9, "cell_moment_muB": {"r²SCAN+rVV10": 0.0, "HSE06+rVV10": 0.0, "rev-vdW-DF2": 0.0, "RPBE": 0.0}, "highest_filled_and_lowest_empty_level_from_the_upper_vacuum_eV": {"r²SCAN+rVV10": [-5.34, -3.64], "HSE06+rVV10": [-5.56, -3.5]}}, "free_atom_moment_muB": {"r²SCAN+rVV10": 0.0, "HSE06+rVV10": 0.0, "rev-vdW-DF2": 0.0, "RPBE": 0.0}, "energies": {"barrier_from_above_eV": {"r²SCAN+rVV10": 3.8, "HSE06+rVV10": 3.97, "rev-vdW-DF2": 3.73, "RPBE": 4.12}, "binding_energy_eV": {"r²SCAN+rVV10": 2.26, "HSE06+rVV10": 1.88, "rev-vdW-DF2": 1.96, "RPBE": 1.16}, "top_over_the_free_atom_eV": {"r²SCAN+rVV10": 1.55, "HSE06+rVV10": 2.09, "rev-vdW-DF2": 1.77, "RPBE": 2.96}, "deepest_minimum_over_the_solid_metal_eV": {"r²SCAN+rVV10": 2.18}, "top_over_the_solid_metal_eV": {"r²SCAN+rVV10": 5.98}}, "agreement": {"barrier_from_above": "The 4 functionals span 0.39 eV (10% of r²SCAN+rVV10's value), and agree on the sign.", "binding_energy": "The 4 functionals span 1.10 eV (49% of r²SCAN+rVV10's value), and agree on the sign.", "top_over_the_free_atom": "The 4 functionals span 1.41 eV (91% of r²SCAN+rVV10's value), and agree on the sign."}, "rates": {"about": "log₁₀ of the passages a second of an atom at the upper landing, by Arrhenius's law with an assumed, and not calculated, attempt frequency of 10¹³ per second. It leaves out getting away on the far side, and the atom's leaving by easier ways.", "at_100_C": {"r²SCAN+rVV10": -38.3, "HSE06+rVV10": -40.6, "rev-vdW-DF2": -37.4, "RPBE": -42.6, "spread_in_decades": 5.3}, "at_400_C": {"r²SCAN+rVV10": -15.5, "HSE06+rVV10": -16.7, "rev-vdW-DF2": -14.9, "RPBE": -17.8, "spread_in_decades": 2.9}}, "landing_from_above": {"height_A": 2.93, "nearest_neighbours_A": {"Se": [2.42, 2.42, 2.42], "W": [2.91]}, "guest_hirshfeld_moment_muB": 0.0, "guest_bader_charge_e": 0.05, "largest_move_of_a_sheet_atom_A": 0.16, "cell_moment_muB": {"r²SCAN+rVV10": 0.0, "HSE06+rVV10": 0.0, "rev-vdW-DF2": 0.0, "RPBE": 0.0}, "highest_filled_and_lowest_empty_level_from_the_upper_vacuum_eV": {"r²SCAN+rVV10": [-5.22, -3.55], "HSE06+rVV10": [-5.47, -3.42]}}, "top_of_the_path": {"height_A": -0.81, "nearest_neighbours_A": {"Se": [2.35, 2.44, 2.57, 2.6], "W": [2.5, 2.58, 2.65]}, "guest_hirshfeld_moment_muB": 0.04, "guest_bader_charge_e": -0.19, "sheet_bonds_opened": ["Se–W from 2.53 to 4.22 Å"], "sheet_bonds_made": ["Se–W from 4.16 to 2.94 Å"], "largest_move_of_a_sheet_atom_A": 1.1, "cell_moment_muB": {"r²SCAN+rVV10": 0.0, "HSE06+rVV10": 0.0, "rev-vdW-DF2": 0.0, "RPBE": 0.0}, "highest_filled_and_lowest_empty_level_from_the_upper_vacuum_eV": {"r²SCAN+rVV10": [-4.92, -4.69], "HSE06+rVV10": [-5.12, -4.61]}, "energy_of_bending_the_sheet_alone_eV": 6.2}, "path": {"about": "From above to below, in r²SCAN+rVV10, without the finer mesh. Energies count from the landing from above, and the images' include the smearing's entropy.", "steps": [{"minimum_eV": 0.0, "height_A": 2.93, "nearest_neighbours_A": {"Se": [2.42, 2.42, 2.42], "W": [2.91]}}, {"hop": "climbed", "top_eV": 3.72, "images_height_A": [2.93, 3.4, 2.98, 1.01, 0.05, -0.81, -1.83, -3.35, -2.93], "images_eV": [0.0, 0.33, 0.53, 2.93, 3.55, 3.73, 1.79, 0.29, 0.0], "images_cell_moment_muB": [0, 0, 0, 0, 0, 0, 0, 0, 0]}, {"minimum_eV": 0.0, "height_A": -2.93, "nearest_neighbours_A": {"Se": [2.42, 2.42, 2.42], "W": [2.91]}}]}, "structures": {"about": "Cartesian positions in Å, from r²SCAN+rVV10, of the guest and of 24 of the sheet's atoms about its way.", "cell": [[14.846, 8.572, 0.0], [-14.846, 8.572, 0.0], [0.0, 0.0, 17.0]], "empty": ["W 4.95 -0.95 0.00", "W 3.30 1.90 0.00", "Se 4.95 0.95 1.67", "Se 4.95 0.95 -1.67", "W 0.00 1.90 0.00", "Se 1.65 0.95 1.67", "Se 1.65 0.95 -1.67", "Se 0.00 3.81 1.67", "Se 0.00 3.81 -1.67", "W 0.00 -3.81 0.00", "Se 1.65 -4.76 1.67", "Se 1.65 -4.76 -1.67", "W -1.65 -0.95 0.00", "Se 0.00 -1.90 1.67", "Se 0.00 -1.90 -1.67", "W 3.30 -3.81 0.00", "W 1.65 -0.95 0.00", "Se 3.30 -1.90 1.67", "Se 3.30 -1.90 -1.67", "Se -3.30 -1.90 1.67", "Se -3.30 -1.90 -1.67", "W -3.30 1.90 0.00", "Se -1.65 0.95 1.67", "Se -1.65 0.95 -1.67"], "landing_from_above": ["Pd 1.65 -0.95 3.03", "W 4.97 -0.95 0.02", "W 3.32 1.92 0.02", "Se 4.96 0.96 1.68", "Se 4.94 0.95 -1.66", "W -0.02 1.92 0.02", "Se 1.65 1.10 1.74", "Se 1.65 0.92 -1.58", "Se -0.01 3.84 1.67", "Se 0.00 3.80 -1.67", "W -0.01 -3.84 0.02", "Se 1.65 -4.78 1.68", "Se 1.65 -4.76 -1.66", "W -1.67 -0.95 0.02", "Se -0.13 -1.98 1.74", "Se 0.03 -1.89 -1.58", "W 3.31 -3.83 0.02", "W 1.65 -0.95 0.12", "Se 3.43 -1.98 1.74", "Se 3.27 -1.89 -1.58", "Se -3.33 -1.91 1.67", "Se -3.29 -1.90 -1.67", "W -3.30 1.91 0.00", "Se -1.67 0.96 1.68", "Se -1.64 0.95 -1.66"], "top_of_the_path": ["Pd 0.41 -0.31 -0.94", "W 5.14 -1.20 0.06", "W 3.27 2.15 0.05", "Se 4.83 0.84 1.67", "Se 4.91 0.88 -1.52", "W 0.01 2.16 -0.08", "Se 1.58 1.30 1.76", "Se 1.75 1.41 -1.82", "Se -0.04 3.93 1.68", "Se -0.02 4.02 -1.73", "W -0.07 -3.95 -0.16", "Se 1.60 -4.75 1.61", "Se 1.69 -4.80 -1.71", "W -1.91 -1.16 -0.19", "Se 0.16 -1.80 1.18", "Se -0.37 -2.31 -2.09", "W 3.34 -3.87 0.02", "W 2.59 -0.45 0.28", "Se 3.46 -2.10 1.87", "Se 3.35 -1.93 -1.61", "Se -3.34 -1.96 1.66", "Se -3.52 -2.03 -1.83", "W -3.30 1.88 -0.06", "Se -1.60 0.85 1.46", "Se -1.68 0.92 -1.79"]}, "run_times": ["relaxation with r²SCAN+rVV10 in our DFT code (3 atoms): 8 s on 8 vCPUs (AMD EPYC).", "starting structures, relaxed by the learned potential PET-MAD-S 1.6 (81 atoms): 38 s on 4 vCPUs (AMD EPYC).", "r²SCAN+rVV10 relaxations in our DFT code, with searches for lower electronic states, 7 runs (81 to 82 atoms): 101 to 141 s each on 16 vCPUs (AMD EPYC).", "a search for resting places and paths, by the learned potential PET-MAD-S 1.6 (82 atoms): 826 s on 8 vCPUs (AMD EPYC).", "r²SCAN+rVV10 climbing elastic band in our DFT code, with a search for lower electronic states at its top (82 atoms): 763 s on 16 vCPUs (AMD EPYC).", "single points in our DFT code, with searches for lower electronic states, by r²SCAN+rVV10, rev-vdW-DF2, RPBE, 4 runs (1 to 82 atoms): 143 to 653 s each on 16 vCPUs (AMD EPYC).", "HSE06+rVV10 single point in our DFT code, started from r²SCAN+rVV10's, with searches for lower electronic states, 3 runs (1 to 82 atoms): 25 to 56 s each on one H200.", "single points in our DFT code, with searches for lower electronic states, by r²SCAN+rVV10 (81 atoms): 372 s on 16 vCPUs (AMD EPYC).", "HSE06+rVV10 single point in our DFT code, started from r²SCAN+rVV10's, with searches for lower electronic states (81 atoms): 42 s on one H100.", "r²SCAN+rVV10 relaxation of the solid metal in our DFT code (1 atoms): 8 s on 8 vCPUs (AMD EPYC)."]}